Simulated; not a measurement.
{"formula": "Ba4Mg3Au", "space_group": "P4/mmm", "property": "plasma frequency and Fermi velocity", "method": {"name": "r²SCAN", "program": "The DFT code and BoltzTraP2 26.3.1", "known_error": "In our tests on 28 metals, its plasma frequencies missed the measured ones by 13% in the median and were mostly too high, most of all in the magnets Fe and FeSn, at 1.7 and 2.6 times the measured."}, "notes": ["BoltzTraP2 interpolated the bands from 198 irreducible k-points. The sums over the Fermi surface are at 300 K, without spin–orbit coupling. The plasma frequency is Drude's, unscreened. All electrons are taken to have one mean free path λ, which isn't calculated. Correlations that make electrons heavier are left out."], "structure": {"cell": {"a": 4.196, "c": 17.671}, "sites": [["Ba", "2g", 0, 0, 0.1296], ["Ba", "2g", 0, 0, 0.3938], ["Mg", "1c", 0.5, 0.5, 0], ["Mg", "2h", 0.5, 0.5, 0.2587], ["Au", "1d", 0.5, 0.5, 0.5]], "relaxed_in": "r²SCAN", "starting_structure": "a calculated one from the Alexandria database"}, "values": {"plasma_frequency_eV": 3.74, "rms_fermi_velocity_1e5_m_per_s": 4.71, "resistivity_times_mean_free_path_1e-16_ohm_m2": 17.5, "lowest_plasma_frequency_eV": 3.55, "highest_plasma_frequency_eV": 3.83, "resistivity_times_mean_free_path_along_best_axis_1e-16_ohm_m2": 16.4, "resistivity_times_mean_free_path_along_worst_axis_1e-16_ohm_m2": 19.9}, "ground_state": {"method": "r²SCAN", "program": "dft", "energy_above_hull_meV_per_atom": 55, "magnetic_order": "none"}, "notes_on_the_results": {"notes": ["The plasma frequency is 3.83 eV in the ab plane and 3.55 along c, with a root mean square of 3.74. On their own k-mesh, these sums have 0.94 states per eV and atom at the Fermi level.", "The resistivity times λ is 16.4 × 10⁻¹⁶ Ω m² in the ab plane and 19.9 along c, with a harmonic mean of 17.5."]}, "run_times": {"this_property": ["r²SCAN single point with band energies (8 atoms, 196 k-points, bands at 40 k-points): 30 s on 4 vCPUs (Intel Xeon).", "r²SCAN single point with band energies, 4 runs (8 atoms, 196 k-points): from 7 s (bands at 198 k-points) to 17 s (bands at 320 k-points) on 16 vCPUs (AMD EPYC), summing to 45 s.", "BoltzTraP2, band interpolation and Boltzmann transport, 3 runs (8 atoms, 8 bands): from 4 s (40 irreducible k-points) to 4 s (198 irreducible k-points) on 4 vCPUs (Intel Xeon), summing to 12 s.", "Together these used 15 vCPU-minutes."]}}